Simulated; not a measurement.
{"formula": "SrClF", "space_group": "P4/nmm", "property": "relaxed structure and ground state", "method": {"name": "r²SCAN", "program": "dft", "in_general": "The crystal is relaxed with density functional theory in a plane-wave PAW code, using r²SCAN, a meta-GGA functional, with spin. DFT starts from a learned potential's guess (PET-MAD or PET-OMat) where that lies near the starting structure, and from the starting structure too where the guess goes far. A few collinear magnetic orders are tried wherever a moment survives, and the relaxation keeps the starting symmetry unless such an order lowers it. All this is at 0 K, for perfectly ordered crystals, without zero-point energy, spin–orbit coupling, a Hubbard U or long-range dispersion forces."}, "values": {"volume_Å3_per_atom": 19.78, "density_g_per_cm3": 3.97, "formation_energy_eV_per_atom": -3.609, "cohesive_energy_eV_per_atom": 4.93, "band_gap_eV": 6.51, "least_direct_gap_eV": 6.51, "magnetic_order": "none"}, "structure": {"origin_choice": 2, "cell": {"a": 4.124, "c": 6.98}, "sites": [["Sr", "2c", 0.25, 0.25, 0.2002], ["Cl", "2c", 0.25, 0.25, 0.6453], ["F", "2a", 0.75, 0.25, 0]], "relaxed_in": "r²SCAN", "starting_structure": "a measured one from the Crystallography Open Database", "before_relaxation": {"space_group": "P4/nmm", "origin_choice": 2, "cell": {"a": 4.126, "c": 6.958}, "sites": [["Sr", "2c", 0.25, 0.25, 0.2015], ["Cl", "2c", 0.25, 0.25, 0.6429], ["F", "2a", 0.75, 0.25, 0]]}}, "measured": ["Measured at an unlisted temperature: a = 4.126 Å and c = 6.958 Å (Sauvage, Acta Crystallographica B, 1974; COD 9013892). The relaxed volume is 0.2% larger. In the measured cell, the relaxed fractional coordinates put every atom within 0.02 Å of its measured place."], "notes_on_the_results": {"notes": ["Relaxed SrClF: space group P4/nmm, 6 atoms in the primitive cell, 19.78 Å³ per atom, 3.97 g/cm³", "Neighbours: Sr has 4 F at 2.49 Å and 5 Cl at 3.11 Å. Cl has 5 Sr at 3.11 Å. F has 4 Sr at 2.49 Å.", "Formation energy: −3.609 eV per atom, from fcc Sr (space group Fm-3m, ferromagnetic in r²SCAN, unlike the real metal; the moments lower it by about 8 meV per atom), Cl₂ molecules and F₂ molecules.", "Magnetism: no moments survive from a start with parallel spins.", "Band gap (r²SCAN): 6.51 eV, direct, at Γ."]}, "run_times": {"this_calculation": ["r²SCAN single point, 2 runs (6 atoms): 5 s (72 k-points, spin-polarised) and 7 s (384 k-points) on 4 vCPUs (Intel Xeon).", "r²SCAN relaxation (6 atoms, 72 k-points, 5 steps): 7 s on 4 vCPUs (Intel Xeon).", "r²SCAN single point with band energies, 2 runs (6 atoms, 72 k-points): 3 s (bands at 3 k-points) and 5 s (bands at 66 k-points) on 4 vCPUs (Intel Xeon).", "Together these used 1.8 vCPU-minutes."]}}